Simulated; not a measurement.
{"formula": "Nb4GaSnC2", "space_group": "P-6m2", "property": "electric field gradients and quadrupole couplings", "method": {"name": "r²SCAN", "program": "dft", "known_error": "In our tests on 74 crystals, 83 quadrupole couplings of various elements lay typically 10% from the measured ones, and within 25% four times in five, though small ones can be far off."}, "notes": ["The gradients are for atoms at rest. Vzz is the tensor's principal value of largest size. A coupling is the size of eQVzz/h, for the isotope's tabulated quadrupole moment Q (Stone, IAEA, INDC(NDS)-0833, 2021). A site's number counts its element's sites in the structure's order.", "Spin–orbit coupling is left out, which can move the gradients at and beside Sn. In our tests it moved some heavy elements' by next to nothing, and Bi's in Bi₂Se₃ by over half.", "At Nb1, Nb2, Sn and C, a coarser mesh of k-points may change the gradient by up to a quarter, or by 0.04 × 10²¹ V/m² where it is small."], "structure": {"cell": {"a": 3.198, "c": 13.68}, "sites": [["Nb", "2g", 0, 0, 0.3294], ["Nb", "2h", "1/3", "2/3", 0.1561], ["Ga", "1a", 0, 0, 0], ["Sn", "1d", "1/3", "2/3", 0.5], ["C", "2i", "2/3", "1/3", 0.2426]], "relaxed_in": "r²SCAN", "starting_structure": "a calculated one from the Open Quantum Materials Database"}, "values": {"sites": {"Nb1": {"Vzz_1e21_V_per_m2": 3.04, "asymmetry": 0.0, "isotope": "93Nb", "quadrupole_coupling_size_MHz": 23.5, "highest_NQR_line_MHz": 3.92}, "Nb2": {"Vzz_1e21_V_per_m2": 1.93, "asymmetry": 0.0, "isotope": "93Nb", "quadrupole_coupling_size_MHz": 14.9, "highest_NQR_line_MHz": 2.49}, "Ga": {"Vzz_1e21_V_per_m2": -13.7, "asymmetry": 0.0, "Vzz_axis": "along c", "isotope": "69Ga", "quadrupole_coupling_size_MHz": 56.4, "highest_NQR_line_MHz": 28.2}, "Sn": {"Vzz_1e21_V_per_m2": -25.4, "asymmetry": 0.0}, "C": {"Vzz_1e21_V_per_m2": 0.07, "asymmetry": 0.0}}}, "ground_state": {"method": "r²SCAN", "program": "dft", "energy_above_hull_meV_per_atom": 9, "magnetic_order": "none"}, "notes_on_the_results": {"notes": ["By Löwdin's projections, Ga's p orbital along the axis of Vzz holds 0.97 electrons, and the two across it 0.63 each on average. These counts move charge from anions to cations, so they compare only between sites with like neighbours, and to about 0.03 electron. In our tests such counts followed large changes of a gradient, but not always those of about 10%."]}, "run_times": {"this_property": ["r²SCAN single point with electric field gradients (8 atoms, 4,056 k-points): 19 s on 16 vCPUs (AMD EPYC).", "r²SCAN single point with electric field gradients (8 atoms, 2,000 k-points): 24 s on 4 vCPUs (AMD EPYC).", "r²SCAN single point (8 atoms, 1,024 k-points): 30 s on 4 vCPUs (AMD EPYC).", "Together these used 8.7 vCPU-minutes."]}}